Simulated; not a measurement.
{"formula": "Sr2InIO6", "space_group": "C2/m", "property": "Bader charges", "method": {"name": "r²SCAN, with Bader's analysis of the density", "program": "our DFT code", "known_error": "In our tests on over 100 crystals, our DFT code's and VASP's mean charges of an element differed by 0.01 e in the median, and by about 0.3 e at most, in perchlorates, where our DFT code's match a calculation with all the electrons."}, "notes": ["A Bader charge is not an oxidation state: in a salt it's usually smaller, and in an alloy it also counts how the atoms share the space.", "Our own script averages the atoms' charges, and gives any maximum of the density on a bond between two like atoms of a non-metal or metalloid to those atoms.", "The values leave out spin–orbit coupling.", "The remaining notes are on the crystal's structure and ground state.", "The gap of an oxide of Zn, Cd, In or tetravalent Sn in r²SCAN is often half the real one."], "values": {"mean_charges_e": {"Sr": 1.64, "In": 1.95, "I": 2.59, "O": -1.3}, "mean_basin_volumes_Å3": {"Sr": 16.8, "In": 11.5, "I": 12.5, "O": 14.2}}, "structure": {"cell": {"a": 10.136, "b": 5.853, "c": 5.903, "beta": 125.43}, "sites": [["Sr", "4i", 0.2498, 0, 0.7363], ["In", "2a", 0, 0, 0], ["I", "2d", 0, 0.5, 0.5], ["O", "4i", 0.2553, 0, 0.1637], ["O", "8j", 0.0519, 0.2534, 0.3068]], "relaxed_in": "r²SCAN", "starting_structure": "a calculated one, made by putting other elements into a structure from the Materials Project or the Crystallography Open Database and relaxing it with the learned potential PET-OMat"}, "ground_state": {"method": "r²SCAN", "program": "our DFT code", "energy_above_hull_meV_per_atom": 176, "magnetic_order": "none"}, "run_times": {"this_property": ["Our DFT code, r²SCAN single point with Bader charges (10 atoms, 300 k-points): 34 s on 4 vCPUs (Intel Xeon)."]}}